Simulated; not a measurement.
{"formula": "Si2ON2", "space_group": "Cmc2_1", "property": "a dopant's or impurity's charge states, levels and formation energy", "of": {"defect": "interstitial Cr"}, "series": ["Guests between the atoms in Si2ON2 (Cmc2_1)", "Cr between the atoms in different crystals"], "results": {"r²SCAN": {"method": {"name": "r²SCAN supercell at one k-point, searched from several starting structures in PBEsol, corrected for its size, and set against HSE06's band edges, with the energies of the states that are stable or nearly so from a larger supercell of 160 atoms", "program": "VASP 6.6.1 for the supercells and the alignment of the band edges, and our DFT code for the host's permittivities, gap in HSE06 and competing phases, with our own scripts for the search, the relaxations and the size correction", "known_error": "As it's run here, against 10 measured levels of interstitials (all in Si or Ge), this method was 0.08 eV off on average, or 7% of the gap (18% at worst), where guessing mid-gap is 27% off. Any that it didn't find in the gap (2) count as at its edge. That passed our mark. The tests of the method as it's run here weren't blind: the calculation, and our rules for which values count, were refined after results on those cases had been seen, though nothing was fitted to them. Formation energies were checked only for 8 interstitial 3d metals in Si, and were 0.43 eV (16%) from measured ones on average, and mostly too low.", "formation_energies": "They are VASP's, all lowered by 0.02 eV, which is our DFT code's difference from it on single points at a charge of +1, each with its own elements. That is because VASP's PAW files here are lighter."}, "values": {"host_band_gap_in_HSE06_eV": 6.62, "stable_charges": [2, 1, -1, -2, -3], "transition_levels": [{"charges": "+2/+1", "above_valence_band_eV": 2.16, "below_conduction_band_eV": 4.46}, {"charges": "+1/-1", "above_valence_band_eV": 5.13, "below_conduction_band_eV": 1.48}, {"charges": "-1/-2", "above_valence_band_eV": 5.76, "below_conduction_band_eV": 0.86}, {"charges": "-2/-3", "above_valence_band_eV": 6.23, "below_conduction_band_eV": 0.39}], "formation_energy_with_fermi_level_at_valence_band_top_eV": {"+3": -2.79, "+2": -2.84, "+1": -0.68, "0": 4.67, "-1": 9.58, "-2": 15.34, "-3": 21.57, "-4": 28.7}, "formation_energy_with_fermi_level_in_mid_gap_eV": 2.63, "growth_for_these_energies": {"favours_the_defect": "most", "chemical_potentials_from_elements_at_0_K_eV": {"Cr": 0.0}, "in_equilibrium_with": ["elemental Cr"]}, "unpaired_electrons": {"+2": 4, "+1": 5, "-1": null, "-2": 2, "-3": null}}, "bader_charges": {"method": "Bader's partition of r²SCAN's density in our DFT code, on VASP's structures and spins, in units of e. They are usually much smaller than formal charges.", "by_the_cell's_charge": {"+2": {"guest": 1.42, "nearest_neighbours": [{"element": "O", "count": 3, "mean_charge": -1.66, "in_the_perfect_crystal": -1.7}, {"element": "N", "count": 2, "mean_charge": -2.35, "in_the_perfect_crystal": -2.41}]}, "+1": {"guest": 0.93, "nearest_neighbours": [{"element": "O", "count": 2, "mean_charge": -1.7, "in_the_perfect_crystal": -1.7}, {"element": "N", "count": 2, "mean_charge": -2.41, "in_the_perfect_crystal": -2.41}]}, "−1": {"guest": 0.82, "nearest_neighbours": [{"element": "Si", "count": 2, "mean_charge": 2.46, "in_the_perfect_crystal": 3.26}, {"element": "O", "count": 1, "mean_charge": -1.7, "in_the_perfect_crystal": -1.7}, {"element": "N", "count": 2, "mean_charge": -2.37, "in_the_perfect_crystal": -2.41}]}, "−2": {"guest": 0.42, "nearest_neighbours": [{"element": "Si", "count": 3, "mean_charge": 2.68, "in_the_perfect_crystal": 3.26}, {"element": "N", "count": 2, "mean_charge": -2.3, "in_the_perfect_crystal": -2.41}]}, "−3": {"guest": 0.24, "nearest_neighbours": [{"element": "Si", "count": 4, "mean_charge": 2.56, "in_the_perfect_crystal": 3.26}, {"element": "N", "count": 2, "mean_charge": -2.31, "in_the_perfect_crystal": -2.41}]}}}, "second_code": {"method": "Our DFT code repeated the stable states in r²SCAN as single points on VASP's structures and spins, with its own PAW files and its own energies of the elements. It then searched each for a lower electronic state, with the spin free and the atoms held. The structures, the band edges, any change in a larger supercell and any hydrogen-like estimate are taken from the first calculation, so those aren't checked.", "levels_above_valence_band": {"(+2/+1)": {"VASP_eV": 2.16, "dft_eV": 2.2, "difference_as_percent_of_the_gap": 0.7}, "(+1/−1)": {"VASP_eV": 5.13, "dft_eV": 5.14, "difference_as_percent_of_the_gap": 0.1}, "(−1/−2)": {"VASP_eV": 5.76, "dft_eV": 5.72, "difference_as_percent_of_the_gap": -0.6}, "(−2/−3)": {"VASP_eV": 6.23, "dft_eV": 6.22, "difference_as_percent_of_the_gap": 0.0}}, "formation_energy_from_the_elements_in_mid_gap": {"VASP_eV": 2.65, "dft_eV": 2.63, "difference_as_percent": -0.9}, "search_by_charge": {"+2": "It found no state more than 0.05 eV lower.", "+1": "It found no state more than 0.05 eV lower.", "−1": "It found no state more than 0.05 eV lower.", "−2": "It found no state more than 0.05 eV lower.", "−3": "It found no state more than 0.05 eV lower."}}}, "HSE06": {"method": {"name": "HSE06 supercell at one k-point, with the atoms relaxed from where r²SCAN left them after a search in PBEsol, and also from where the other hybrid did, and corrected for its size, with r²SCAN's changes of energy in a larger supercell of 160 atoms", "program": "Our DFT code, after the semilocal runs in VASP 6.6.1, with our own scripts for the search, the relaxations and the size correction", "known_error": "As it's run here, against 9 measured levels of interstitials (all in Si or Ge), this method was 0.13 eV off on average, or 12% of the gap (28% at worst), where guessing mid-gap is 26% off. Any that it didn't find in the gap (2) count as at its edge. That missed our pass mark, since it lacked over a fifth of the levels. It gave no value for 1 more. The tests of the method as it's run here weren't blind: the calculation, and our rules for which values count, were refined after results on those cases had been seen, though nothing was fitted to them."}, "values": {"host_band_gap_eV": 6.6, "stable_charges": [2, 1, -1, -3], "further_charges_may_be_stable": true, "transition_levels": [{"charges": "+2/+1", "above_valence_band_eV": 2.13, "below_conduction_band_eV": 4.46}, {"charges": "+1/-1", "above_valence_band_eV": 5.15, "below_conduction_band_eV": 1.45}, {"charges": "-1/-3", "above_valence_band_eV": 6.18, "below_conduction_band_eV": 0.41}], "capture_of_a_carrier": {"charge_before": 2, "captures": "electron", "zero_phonon_line_eV": 4.46, "relaxation_energy_eV": 1.47, "mean_phonon_energy_meV": 63, "huang_rhys_factor": 23.2, "classical_barrier_to_nonradiative_capture_eV": 1.52, "emission_peak_if_radiative_eV": 2.99, "emission_width_at_300_K_eV": 0.78}}}, "DD-RSH-CAM": {"method": {"name": "DD-RSH-CAM supercell at one k-point, with the atoms relaxed from where r²SCAN left them after a search in PBEsol, and also from where the other hybrid did, and corrected for its size, with r²SCAN's changes of energy in a larger supercell of 160 atoms", "program": "Our DFT code, after the semilocal runs in VASP 6.6.1, with our own scripts for the search, the relaxations and the size correction", "known_error": "As it's run here, against 9 measured levels of interstitials (all in Si or Ge), this method was 0.23 eV off on average, or 20% of the gap (54% at worst), and mostly too high, where guessing mid-gap is 26% off. Any that it didn't find in the gap (2) count as at its edge. That missed our pass mark, since it lacked over a fifth of the levels. It gave no value for 1 more. The tests of the method as it's run here weren't blind: the calculation, and our rules for which values count, were refined after results on those cases had been seen, though nothing was fitted to them."}, "values": {"host_band_gap_eV": 8.13, "stable_charges": [3, 2, 1, -1, -3], "transition_levels": [{"charges": "+3/+2", "above_valence_band_eV": 0.07, "below_conduction_band_eV": 8.06}, {"charges": "+2/+1", "above_valence_band_eV": 3.26, "below_conduction_band_eV": 4.87}, {"charges": "+1/-1", "above_valence_band_eV": 6.48, "below_conduction_band_eV": 1.65}, {"charges": "-1/-3", "above_valence_band_eV": 7.74, "below_conduction_band_eV": 0.39}]}}}, "formation_energy_from_the_elements_in_mid_gap": {"about": "The guest comes from its element at 0 K, and any atom that it replaces returns to its own, so no compound limits their chemical potentials. The Fermi level is in the middle of HSE06's gap, and each method has its own lowest charge there. The elements have r²SCAN's structures and magnetic orders in each method, but for weak moments and moves worth under 0.05 eV, and any change that r²SCAN found in a larger supercell is added in each. Unless it's noted otherwise, the r²SCAN and rev-vdW-DF2 values are VASP's, shifted by our DFT code's difference from it on single points in r²SCAN. The HSE06 value comes from the same code and supercells as its levels, with no dispersion forces. The rev-vdW-DF2 value comes from single points in VASP on r²SCAN's structures and spins, at each charge within 0.5 eV of the lowest in r²SCAN. HSE06's and rev-vdW-DF2's formation energies haven't been checked against measurements. HSE06's value rests on elemental Cr, and a hybrid is poorly suited to a magnetic metal.", "r²SCAN": {"program": "VASP, shifted towards our DFT code", "charge": 1, "energy_eV": 2.63}, "HSE06": {"program": "our DFT code", "charge": 1, "energy_eV": 2.19, "by_charge_with_fermi_level_at_valence_band_top_eV": {"+2": -3.24, "+1": -1.1, "−1": 9.2, "−3": 21.57}}, "rev-vdW-DF2": {"program": "VASP, shifted towards our DFT code", "charge": 1, "energy_eV": 3.12}, "agreement": {"on_the_sign": "they agree", "spread_eV": 0.93, "spread_as_percent_of_the_mean_size": 35}}, "explaining_quantities": {"about": "These are for the first supercell, and the charges that came out stable, except those whose energy is only an estimate. Each functional relaxes from the last one's structure, and stops once it's predicted to gain under 8 meV more (16 in r²SCAN, after its first step), so distances may be a few hundredths of an Å off its own minimum, or still the last one's. One k-point can split bonds that should be equal, by as much as 6% for a soft centre in a narrow gap, and so a splitting of that size doesn't show a real distortion. A guest's move off its site may be false too. Orbitals are Kohn–Sham ones at the supercell's one k-point, which misses the band edges, and count from that functional's own valence-band top with no correction for the cell's charge, so they aren't transition levels. The nearest atoms needn't all be bonded.", "host_band_edges_on_r²SCAN's_structure_with_the_mean_potentials_aligned": {"r²SCAN": {"valence_band_top_eV": 0.0, "conduction_band_bottom_eV": 5.63}, "HSE06": {"valence_band_top_eV": -0.72, "conduction_band_bottom_eV": 5.9}}, "host_static_permittivity_in_r²SCAN_principal_values": [5.4, 6.1, 6.5], "r²SCAN": {"moments_and_shares": "within VASP's atomic spheres", "by_charge": {"+2": {"nearest_atoms_Å": {"O": [2.1, 2.2, 2.51], "N": [2.19, 2.19]}, "largest_move_of_a_host_atom_Å": 0.38, "the_cell's_moment_μB": 4, "moment_on_the_guest_μB": 3.38, "highest_filled_orbital": {"eV": 0.78, "percent_on_the_guest": 81}, "lowest_empty_orbital": {"eV": 2.4, "percent_on_the_guest": 84}}, "+1": {"no_atom_moved_in_this_functional": true, "nearest_atoms_Å": {"O": [2.24, 2.34, 2.77], "N": [2.37, 2.37]}, "largest_move_of_a_host_atom_Å": 0.1, "the_cell's_moment_μB": 5, "moment_on_the_guest_μB": 3.91, "highest_filled_orbital": {"eV": 2.8, "percent_on_the_guest": 93}, "lowest_empty_orbital": {"eV": 5.5, "percent_on_the_guest": 22}}, "-1": {"is_settled": false, "nearest_atoms_Å": {"O": [2.28], "N": [2.32, 2.32], "Si": [2.53, 2.53]}, "largest_move_of_a_host_atom_Å": 1.17, "the_cell's_moment_μB": 5, "moment_on_the_guest_μB": 3.7, "highest_filled_orbital": {"eV": 3.62, "percent_on_the_guest": 69}, "lowest_empty_orbital": {"eV": 5.06, "percent_on_the_guest": 50}}, "-2": {"nearest_atoms_Å": {"N": [2.01, 2.01], "Si": [2.41, 2.44, 2.45, 2.47]}, "largest_move_of_a_host_atom_Å": 1.0, "the_cell's_moment_μB": 2, "moment_on_the_guest_μB": 2.12, "highest_filled_orbital": {"eV": 3.15, "percent_on_the_guest": 70}, "lowest_empty_orbital": {"eV": 4.61, "percent_on_the_guest": 55}}, "-3": {"is_settled": false, "nearest_atoms_Å": {"N": [2.11, 2.11], "Si": [2.28, 2.28, 2.42, 2.42]}, "largest_move_of_a_host_atom_Å": 1.05, "the_cell's_moment_μB": 1, "moment_on_the_guest_μB": 1.19, "highest_filled_orbital": {"eV": 3.61, "percent_on_the_guest": 71}, "lowest_empty_orbital": {"eV": 4.9, "percent_on_the_guest": 66}}}}, "HSE06": {"moments_and_shares": "Hirshfeld's and Voronoi's, in our DFT code", "by_charge": {"+2": {"nearest_atoms_Å": {"O": [2.11, 2.21, 2.5], "N": [2.19, 2.19]}, "largest_move_of_a_host_atom_Å": 0.38, "the_cell's_moment_μB": 4, "moment_on_the_guest_μB": 3.66, "highest_filled_orbital": {"eV": 0.21, "percent_on_the_guest": 57}, "lowest_empty_orbital": {"eV": 4.02, "percent_on_the_guest": 76}}, "+1": {"nearest_atoms_Å": {"O": [2.25, 2.36, 2.77], "N": [2.4, 2.4]}, "largest_move_of_a_host_atom_Å": 0.08, "the_cell's_moment_μB": 5, "moment_on_the_guest_μB": 4.4, "highest_filled_orbital": {"eV": 2.51, "percent_on_the_guest": 80}, "lowest_empty_orbital": {"eV": 6.51, "percent_on_the_guest": 21}}, "-1": {"nearest_atoms_Å": {"O": [2.28], "N": [2.33, 2.33], "Si": [2.56, 2.56]}, "largest_move_of_a_host_atom_Å": 1.17, "the_cell's_moment_μB": 5, "moment_on_the_guest_μB": 4.25, "highest_filled_orbital": {"eV": 3.61, "percent_on_the_guest": 48}, "lowest_empty_orbital": {"eV": 6.17, "percent_on_the_guest": 23}}, "-3": {"nearest_atoms_Å": {"N": [2.01, 2.01], "Si": [2.35, 2.35, 2.4, 2.4]}, "largest_move_of_a_host_atom_Å": 1.12, "the_cell's_moment_μB": 3, "moment_on_the_guest_μB": 2.74, "highest_filled_orbital": {"eV": 4.06, "percent_on_the_guest": 39}, "lowest_empty_orbital": {"eV": 6.13, "percent_on_the_guest": 36}}}}, "DD-RSH-CAM": {"moments_and_shares": "Hirshfeld's and Voronoi's, in our DFT code", "by_charge": {"+3": {"nearest_atoms_Å": {"O": [1.95, 1.96, 2.13], "N": [2.07, 2.08]}, "largest_move_of_a_host_atom_Å": 0.43, "the_cell's_moment_μB": 3, "moment_on_the_guest_μB": 2.88, "highest_filled_orbital": {"eV": -0.32, "percent_on_the_guest": 0}, "lowest_empty_orbital": {"eV": 4.57, "percent_on_the_guest": 74}}, "+2": {"nearest_atoms_Å": {"O": [2.1, 2.26, 2.57], "N": [2.21, 2.21]}, "largest_move_of_a_host_atom_Å": 0.36, "the_cell's_moment_μB": 4, "moment_on_the_guest_μB": 3.71, "highest_filled_orbital": {"eV": -0.29, "percent_on_the_guest": 0}, "lowest_empty_orbital": {"eV": 6.87, "percent_on_the_guest": 74}}, "+1": {"nearest_atoms_Å": {"O": [2.29, 2.43, 2.73], "N": [2.46, 2.46]}, "largest_move_of_a_host_atom_Å": 0.08, "the_cell's_moment_μB": 5, "moment_on_the_guest_μB": 4.5, "highest_filled_orbital": {"eV": 2.0, "percent_on_the_guest": 79}, "lowest_empty_orbital": {"eV": 8.13, "percent_on_the_guest": 19}}, "-1": {"nearest_atoms_Å": {"O": [2.31], "N": [2.41, 2.41, 2.83, 2.83], "Si": [2.63, 2.63]}, "largest_move_of_a_host_atom_Å": 1.17, "the_cell's_moment_μB": 5, "moment_on_the_guest_μB": 4.41, "highest_filled_orbital": {"eV": 3.54, "percent_on_the_guest": 35}, "lowest_empty_orbital": {"eV": 7.95, "percent_on_the_guest": 17}}, "-3": {"nearest_atoms_Å": {"N": [2.03, 2.03], "Si": [2.4, 2.4, 2.45, 2.45]}, "largest_move_of_a_host_atom_Å": 1.14, "the_cell's_moment_μB": 3, "moment_on_the_guest_μB": 3.22, "highest_filled_orbital": {"eV": 4.76, "percent_on_the_guest": 29}, "lowest_empty_orbital": {"eV": 7.63, "percent_on_the_guest": 31}}}}}, "structure": {"host": {"relaxed_in": "r²SCAN", "relaxed_by": "our DFT code", "cell": {"a": 8.885, "b": 5.501, "c": 4.856}, "sites": [["Si", "8b", 0.1768, 0.1507, 0], ["O", "4a", 0, 0.2111, 0.0515], ["N", "8b", 0.2182, 0.1241, 0.6551]], "starting_structure": "a measured one from the Crystallography Open Database"}, "defect_in_r²SCAN": {"supercell_vectors_Å": [[8.885, -5.501, 0.0], [-8.885, -5.501, 0.0], [0.0, -5.501, -9.712]], "the_16_nearest_atoms_from_the_guest_by_charge_Å": {"+2": [["O", 0.0, 0.39, 2.06], ["N", -1.93, 0.94, 0.45], ["N", 1.93, 0.94, 0.45], ["O", 0.0, 0.46, -2.16], ["O", 0.0, -2.51, -0.04], ["O", 0.0, 2.75, 0.01], ["Si", -1.63, 0.83, 2.18], ["Si", 1.63, 0.83, 2.18], ["Si", -2.97, -0.29, -0.27], ["Si", 2.97, -0.29, -0.27], ["Si", 1.59, 2.53, -0.27], ["Si", -1.59, 2.53, -0.27], ["N", 2.52, -1.76, 0.51], ["N", -2.52, -1.76, 0.51], ["N", 2.52, -0.42, -1.92], ["N", -2.52, -0.42, -1.92]], "+1": [["O", 0.0, -2.23, 0.16], ["O", 0.0, 0.84, -2.19], ["N", 1.87, 1.3, 0.67], ["N", -1.87, 1.3, 0.67], ["O", 0.0, 0.87, 2.63], ["Si", -2.9, 0.09, -0.07], ["Si", 2.9, 0.09, -0.07], ["N", -2.51, -1.42, 0.69], ["N", 2.52, -1.42, 0.69], ["N", -2.51, -0.05, -1.75], ["N", 2.51, -0.05, -1.74], ["Si", -1.59, -2.66, -0.07], ["Si", 1.6, -2.66, -0.07], ["Si", -1.58, 1.19, 2.39], ["Si", 1.58, 1.19, 2.39], ["Si", 1.59, 1.2, -2.5]], "-1, not settled": [["O", 0.0, -2.25, -0.4], ["N", -1.92, 1.3, 0.1], ["N", 1.92, 1.3, 0.1], ["Si", -1.21, 1.09, 1.94], ["Si", 1.21, 1.09, 1.94], ["N", -2.53, -1.44, 0.12], ["N", 2.53, -1.44, 0.12], ["O", 0.0, 0.82, -2.81], ["Si", -2.9, 0.1, -0.62], ["Si", 2.9, 0.1, -0.62], ["Si", 1.6, -2.67, -0.63], ["Si", -1.6, -2.67, -0.63], ["O", 0.0, 3.19, -0.42], ["Si", 1.57, 2.81, -0.63], ["Si", -1.57, 2.81, -0.63], ["O", 0.0, 1.01, 3.19]], "-2": [["N", -1.94, 0.44, 0.33], ["N", 1.93, 0.47, 0.29], ["Si", 1.22, 0.29, 2.06], ["Si", -1.24, 2.06, -0.44], ["Si", -1.27, 0.29, 2.07], ["Si", 1.27, 2.07, -0.45], ["O", 0.0, -0.11, -2.54], ["Si", 2.9, -0.76, -0.42], ["Si", -2.91, -0.77, -0.4], ["O", -0.02, -3.16, -0.21], ["O", -0.02, 0.1, 3.23], ["O", 0.01, 3.19, -0.63], ["Si", -1.59, 0.3, -2.84], ["Si", 1.59, 0.31, -2.85], ["N", -1.89, 1.82, -2.11], ["N", 1.88, 1.83, -2.12]], "-3, not settled": [["N", -2.04, 0.49, 0.17], ["N", 2.04, 0.5, 0.17], ["Si", 1.22, 0.26, 1.9], ["Si", -1.23, 0.26, 1.9], ["Si", -1.24, 2.0, -0.58], ["Si", 1.24, 2.0, -0.58], ["O", 0.0, -0.15, -2.73], ["Si", 2.91, -0.75, -0.55], ["Si", -2.92, -0.75, -0.55], ["O", 0.0, 0.13, 3.14], ["O", -0.01, -3.15, -0.37], ["O", 0.0, 3.15, -0.81], ["Si", -1.58, 0.28, -2.98], ["Si", 1.58, 0.29, -2.99], ["N", 2.5, -2.29, 0.18], ["N", -2.51, -2.29, 0.18]]}}}, "notes": {"on all the methods": ["Charges from +4 to −4 were calculated, in a supercell of 80 atoms whose images lie 10.4 Å apart. There, at one mean-value k-point, away from Γ, VASP relaxed 168 defect structures with PBEsol, and then, with r²SCAN, the best at each charge that the defect held. A relaxation stops, often at its first step in the second functional, once it is predicted to gain under 4 meV more in the first or 8 meV in the second (16 after its first step), and that gain is counted. One that runs out of steps may have up to 50 meV left. The size correction (after Kumagai and Oba) uses a static permittivity of 5.4 to 6.5 by axis. Of the structures in PBEsol, 76 began from random places, at charges of +3, +2, +1, 0, −1, −2 and −3. Where PBEsol left other forms near the best there, the lowest few were relaxed in r²SCAN too. Last, 18 in PBEsol began from the best structure of a nearby charge. That stage, with its finds carried to nearby charges, lowered the first supercell's own state by 0.26 eV at −2. Since the first supercell's size can decide between close structures, one more of them, at a charge of +2, was relaxed in r²SCAN in a larger one too. No clearly lower state came of that.", "Only its likeliest places and some random ones were calculated, so a lower one may have been missed.", "A guest that takes a host atom's site, and leaves that atom between the others, can count as this defect too, but the search often misses such forms. The values aren't compared with those of the two as separate defects, which may cost less.", "Only the nearest neighbours are listed, so longer bonds may be left out.", "Every value leaves out spin–orbit coupling, which in r²SCAN hardly changes the host's gap.", "The host was relaxed with its symmetry kept. On a coarser k-mesh that both codes took, VASP's gap with the supercell's PAW files differs from our DFT code's in HSE06 by +0.005 eV (+0.1%), and in DD-RSH-CAM by +0.015 eV (+0.2%).", "DD-RSH-CAM's share of exact exchange comes from the electronic permittivity in r²SCAN, and wasn't made self-consistent. Fitted to the screening in the random-phase approximation on r²SCAN's bands, its inverse range is 1.41 Å⁻¹.", "The search can still miss a lower structure. In 91 settled defects of a random sample, twelve further random starting structures at each charge that they held lowered the least energy at some Fermi level by over 0.1 eV in 11, in r²SCAN's first supercell. The median of those falls was 0.4 eV (17% of the gap), and the largest 1.9 eV. Counting unstable charges too, 27 of 424 states fell by over 0.1 eV. This record's values include no such further random structures.", "At a charge of −2, the stage with random starts replaced the search's earlier state, for a gain of under 0.5 eV. That earlier state didn't go on to any larger supercell or hybrid, where it could be the lower. ", "To scale any error here, 0.1 eV is 1.5% of this crystal's gap in HSE06. The tests and other runs of ours that the methods' notes cite mostly used earlier builds of the programs."], "on r²SCAN": ["Aligned by the mean electrostatic potential, HSE06's valence-band top lies 0.72 eV below r²SCAN's, and its conduction-band bottom 0.27 eV above r²SCAN's, whose gap is 5.63 eV with the supercell's settings. Unless it is said below, a deep level stays put while those edges move, so its depth changes by that edge's shift.", "With r²SCAN, VASP also relaxed the states that are stable or nearly so in a larger supercell, of 160 atoms whose images lie 13.2 Å apart, and corrected them likewise. That changed their energies by −0.01 eV at +3, 0.00 eV at +2, −0.01 eV at +1, 0.00 eV at 0, +0.04 eV at −1, +0.06 eV at −2 and +0.12 eV at −3. The results include those changes, while the structures and the relaxation that follows a capture are the first cell's. Any other charge takes the change of the nearest one that was repeated. Counting from the valence-band top, the first cell alone gave (+2/+1) at 2.17 eV; (+1/−1) at 5.10 eV; (−1/−2) at 5.74 eV; (−2/−3) at 6.17 eV.", "The level (+1/−1) takes more than one electron at once (negative U), and there the charge 0 lies 0.22 eV higher.", "At a charge of +2, with four unpaired electrons and 96% of the atoms' spin on one Cr, it has 3 O at 2.10 to 2.51 Å and 2 N at 2.19 Å. At a charge of +1, with five unpaired electrons and 97% of the atoms' spin on one Cr, it has 2 O at 2.24 to 2.34 Å and 2 N at 2.37 Å. At a charge of −1, with five unpaired electrons and 95% of the atoms' spin on one Cr, it has 1 O at 2.28 Å, 2 N at 2.32 Å and 2 Si at 2.53 Å, and one O atom has moved 1.2 Å away from it. At a charge of −2, with two unpaired electrons and 89% of the atoms' spin on one Cr, it has 2 N at 2.01 Å and 3 Si at 2.41 to 2.45 Å, and 2 O atoms have moved 1.0 Å away from it. At a charge of −3, with one unpaired electron and 86% of the atoms' spin on one Cr, it has 2 N at 2.11 Å and 4 Si at 2.28 to 2.42 Å, and 2 O atoms have moved 1.0 to 1.1 Å away from it.", "Of that relaxation, 0.29 eV is the correction for the cell's size, mostly for the ions' polarisation beyond it. The motion and its forces are only those within the cell. By the forces that set off that motion, the phonons' mean energy is 61 meV, and so the Huang–Rhys factor is 24. That makes the band 0.70 eV wide at half its height in the cold, and 0.77 eV at 300 K. The two states' parabolas cross 1.5 eV up, which is the classical barrier to capture without light. Any error in HSE06's gap passes into these energies. Stiff modes rule the phonons' mean energy, so the Huang–Rhys factor is a lower bound. This isn't the light of a transition within Cr's own d or f shells, which wasn't calculated. The electron is taken from its band's edge, though by this method it first traps itself in this crystal, by perhaps 0.17 eV, which would lower the zero-phonon line by as much. In our tests of an earlier version of this method in GaN, emission peaks were 0.15 to 0.9 eV too low, or 4 to 26% of its gap.", "Where Cr has a partly filled d or f shell, its levels are less sure, since r²SCAN misplaces such a shell. The spin isn't settled, since in the first supercell, with three unpaired electrons the charge of −1 lies only about 0.09 eV higher than with five; and with three unpaired electrons the charge of −3 lies only about 0.12 eV higher than with one.", "No formation energy is given at a charge of +4, where the spin that lay lowest in PBEsol had some of its charge in a band, so that the one that was kept may be an excited state.", "With the Fermi level less than 1.42 eV above the valence-band top its energy is below zero, so it would form until it had pushed the Fermi level back.", "The size correction reaches 3.7 eV in the first supercell, so the energy at a charge of +3, +2, −3 and −4 is less sure. HSE06 often makes so wide a gap too narrow, by a few tenths of an eV or, in the widest, by over 2 eV, so levels may lie further from one edge or both than is given, and one just inside the true gap may be missed. The edges' error also passes into the formation energies of charged states, and of those with a shallow or localised carrier.", "The chemical potentials rest on energies at 0 K in r²SCAN, by our DFT code, of the elements, the host and any competing phases, each relaxed within its symmetry and searched for lower magnetic states in small cells. Those phases were picked from lists of known and predicted crystals by earlier calculations and learned potentials' estimates, so one may have been missed. Unmeasured cells that seem to be only the host with a little of the guest weren't counted."], "on HSE06": ["Our DFT code then relaxed the perfect cell and 15 of the defect's structures in HSE06, on the same lattice. The perfect cell's atoms hardly moved. The valence-band top and the gap of 6.60 eV are HSE06's by our DFT code for the crystal's own cell, whose atoms were relaxed likewise, but on a k-mesh and with its symmetry kept. That narrowed the gap by 0.02 eV.", "At each structure's end our DFT code searched for a lower electronic state, with the net spin free. The atoms were held in that search, so it can miss a state that is lower only once they have moved. At a charge of +4 it found a state 2.11 eV lower, with a net moment of 4.0 μB, which isn't counted, since a carrier is in a band or a wide orbital there, which gains too much by exchange with itself in so small a cell.", "At a charge of −2 the defect was also relaxed from the structure and spin that it has in DD-RSH-CAM, which gave no clearly lower state that it holds tightly. At a charge of −4 the defect was also relaxed from the structure and spin that it has in DD-RSH-CAM, which gave no clearly lower state that it holds tightly.", "With r²SCAN, VASP also relaxed the states that are stable or nearly so in a larger supercell, of 160 atoms whose images lie 13.2 Å apart, and corrected them likewise. That changed their energies by −0.01 eV at +3, 0.00 eV at +2, −0.01 eV at +1, 0.00 eV at 0, +0.04 eV at −1, +0.06 eV at −2 and +0.12 eV at −3. HSE06 wasn't run in that cell, and its energies at those charges are given the same changes. Any other charge takes the change of the nearest one that was repeated.", "It takes more than one electron at once (negative U), and there the charge 0 lies 0.35 eV higher. (−1/−3) lies 6.18 eV above the valence-band top and 0.41 eV below the conduction-band bottom. It takes more than one electron at once, but there the charge −2 lies 0.00 eV higher, so near that a negative U isn't shown.", "Counting from the valence-band top, the study from r²SCAN's energies, in HSE06's gap of 6.62 eV on r²SCAN's structure, has (+2/+1) at 2.16 eV; (+1/−1) at 5.13 eV; (−1/−2) at 5.76 eV; (−2/−3) at 6.23 eV.", "At a charge of +2, with four unpaired electrons and 92% of the atoms' spin on one Cr, it has 3 O at 2.11 to 2.50 Å and 2 N at 2.19 Å. At a charge of +1, with five unpaired electrons and 88% of the atoms' spin on one Cr, it has 2 O at 2.25 to 2.36 Å and 2 N at 2.40 Å. At a charge of −1, with five unpaired electrons and 85% of the atoms' spin on one Cr, it has 1 O at 2.28 Å, 2 N at 2.33 Å and 2 Si at 2.56 Å, and one O atom has moved 1.2 Å away from it. At a charge of −3, with three unpaired electrons and 86% of the atoms' spin on one Cr, it has 2 N at 2.01 Å and 4 Si at 2.35 to 2.40 Å, and 2 O atoms have moved 1.1 Å away from it.", "The defect's own relaxation in HSE06 gained 0.14 eV at +4, 0.01 eV at +3, 0.01 eV at +2, 0.02 eV at +1, 0.01 eV at 0, 0.01 eV at −1, 0.01 eV at −2, 0.01 eV at −3 and 0.01 eV at −4.", "Of that relaxation, 0.29 eV is the correction for the cell's size, mostly for the ions' polarisation beyond it. The motion and its forces are only those within the cell. By the forces that set off that motion, the phonons' mean energy is 63 meV, and so the Huang–Rhys factor is 23. That makes the band 0.72 eV wide at half its height in the cold, and 0.78 eV at 300 K. The two states' parabolas cross 1.5 eV up, which is the classical barrier to capture without light. Any error in HSE06's gap passes into these energies. Stiff modes rule the phonons' mean energy, so the Huang–Rhys factor is a lower bound. This isn't the light of a transition within Cr's own d or f shells, which wasn't calculated. This hybrid's light, as it's calculated here, wasn't checked against measurement.", "Where Cr has a partly filled d or f shell, its levels are less sure, since its starting structures and spins come from semilocal functionals, and a hybrid too can misplace such a shell.", "HSE06 often makes so wide a gap too narrow, by a few tenths of an eV or, in the widest, by over 2 eV, so levels may lie further from one edge or both than is given, and one just inside the true gap may be missed."], "on DD-RSH-CAM": ["Our DFT code then relaxed the perfect cell and 16 of the defect's structures in DD-RSH-CAM, on the same lattice. The perfect cell's atoms moved by up to 0.09 Å, which gained 0.27 eV, and the defect's structures were given the same moves beforehand. The valence-band top and the gap of 8.13 eV are DD-RSH-CAM's by our DFT code for the crystal's own cell, whose atoms were relaxed likewise, but on a k-mesh and with its symmetry kept. That narrowed the gap by 0.09 eV. DD-RSH-CAM's share of exact exchange falls from 100% at short range to 31% at long range, which is the inverse of the crystal's electronic permittivity, and is half way between at 0.3 Å.", "At each structure's end our DFT code searched for a lower electronic state, with the net spin free. The atoms were held in that search, so it can miss a state that is lower only once they have moved. At a charge of +4 the state that counts is that search's, with four unpaired electrons, and lies 4.36 eV below the state with no net spin from which the search began, which is part of its gain on relaxing. At a charge of −2 the state that counts is that search's, with four unpaired electrons, and lies 0.34 eV below the state with two unpaired electrons from which the search began, which is part of its gain on relaxing. At a charge of −3 the state that counts is that search's, with three unpaired electrons, and lies 0.76 eV below the state with one unpaired electron from which the search began, which is part of its gain on relaxing.", "At a charge of −2 the defect was also relaxed from the structure and spin that it has in HSE06, which gave no clearly lower state that it holds tightly.", "With r²SCAN, VASP also relaxed the states that are stable or nearly so in a larger supercell, of 160 atoms whose images lie 13.2 Å apart, and corrected them likewise. That changed their energies by −0.01 eV at +3, 0.00 eV at +2, −0.01 eV at +1, 0.00 eV at 0, +0.04 eV at −1, +0.06 eV at −2 and +0.12 eV at −3. DD-RSH-CAM wasn't run in that cell, and its energies at those charges are given the same changes. Any other charge takes the change of the nearest one that was repeated.", "It takes more than one electron at once (negative U), and there the charge 0 lies 0.70 eV higher. (−1/−3) lies 7.74 eV above the valence-band top and 0.39 eV below the conduction-band bottom. It takes more than one electron at once (negative U), and there the charge −2 lies 0.35 eV higher.", "Counting from the valence-band top, the study from r²SCAN's energies, in HSE06's gap of 6.6 eV, has (+2/+1) at 2.16 eV; (+1/−1) at 5.13 eV; (−1/−2) at 5.76 eV; (−2/−3) at 6.23 eV.", "At a charge of +3, with three unpaired electrons and 95% of the atoms' spin on one Cr, it has 3 O at 1.95 to 2.13 Å and 2 N at 2.07 Å. At a charge of +2, with four unpaired electrons and 93% of the atoms' spin on one Cr, it has 2 O at 2.10 to 2.26 Å and 2 N at 2.21 Å. At a charge of +1, with five unpaired electrons and 90% of the atoms' spin on one Cr, it has 3 O at 2.29 to 2.73 Å and 2 N at 2.46 Å. At a charge of −1, with five unpaired electrons and 88% of the atoms' spin on one Cr, it has 1 O at 2.31 Å, 4 N at 2.41 to 2.83 Å and 2 Si at 2.63 Å, and one O atom has moved 1.2 Å away from it. At a charge of −3, with three unpaired electrons and 84% of the atoms' spin on one Cr, it has 2 N at 2.03 Å and 4 Si at 2.40 to 2.45 Å, and 2 O atoms have moved 1.1 Å away from it.", "The defect's own relaxation in DD-RSH-CAM gained 4.82 eV at +4, 0.13 eV at +3, 0.03 eV at +2, 0.03 eV at +1, 0.04 eV at 0, 0.07 eV at −1, 0.45 eV at −2, 0.86 eV at −3 and 0.14 eV at −4.", "Of that relaxation, 0.30 eV is the correction for the cell's size, mostly for the ions' polarisation beyond it. The motion and its forces are only those within the cell. By the forces that set off that motion, the phonons' mean energy is 67 meV, and so the Huang–Rhys factor is 23. That makes the band 0.76 eV wide at half its height in the cold, and 0.82 eV at 300 K. The two states' parabolas cross 1.8 eV up, which is the classical barrier to capture without light. Any error in DD-RSH-CAM's gap passes into these energies. Stiff modes rule the phonons' mean energy, so the Huang–Rhys factor is a lower bound. This isn't the light of a transition within Cr's own d or f shells, which wasn't calculated. This hybrid's light, as it's calculated here, wasn't checked against measurement.", "Where Cr has a partly filled d or f shell, its levels are less sure, since its starting structures and spins come from semilocal functionals, and a hybrid too can misplace such a shell. That near the valence-band top, and at so high a charge, (+3/+2) may not lie in the gap at all, given the error of the correction for the cell's size.", "In the study in r²SCAN, the last hole at a charge of +3 is bound hardly more deeply, if at all, than one that traps itself in the perfect crystal, which gains 0.26 eV with its self-interaction avoided. So it may belong or pass to the host, and that charge may not be stable. In our tests on oxides of Zn, Cd or main-group metals, DD-RSH-CAM's gap was usually wider than the measured one, in nine of them by 0.7 eV on average. So this gap may be too wide, and levels may lie nearer one edge or both than is given."]}, "run_times": ["HSE06 single point, with a search for lower states, in our DFT code, 2 runs (80 to 81 atoms): 199 to 212 s each on 8 vCPUs (AMD EPYC).", "HSE06 relaxation, with a search for lower states, in our DFT code, 16 runs (80 to 81 atoms): 94 to 2,962 s each on 8 vCPUs (AMD EPYC, Intel Xeon).", "HSE06 band edges of the host in our DFT code (10 atoms): 11 s on 16 vCPUs (AMD EPYC).", "HSE06 relaxation of the host's own cell in our DFT code (10 atoms): 100 s on 8 vCPUs (Intel Xeon).", "HSE06 band edges of the host in our DFT code (10 atoms): 27 s on 8 vCPUs (Intel Xeon).", "DD-RSH-CAM single point, with a search for lower states, in our DFT code, 2 runs (80 to 81 atoms): 254 to 417 s each on 8 vCPUs (AMD EPYC).", "DD-RSH-CAM relaxation, with a search for lower states, in our DFT code, 17 runs (80 to 81 atoms): 207 to 6,767 s each on 8 vCPUs (AMD EPYC, Intel Xeon).", "DD-RSH-CAM band edges of the host in our DFT code (10 atoms): 16 s on 16 vCPUs (AMD EPYC).", "DD-RSH-CAM relaxation of the host's own cell in our DFT code (10 atoms): 52 s on 8 vCPUs (AMD EPYC).", "DD-RSH-CAM band edges of the host in our DFT code (10 atoms): 79 s on 8 vCPUs (Intel Xeon).", "HSE06 single point of a reference in our DFT code (2 atoms): 29 s on 8 vCPUs (AMD EPYC).", "r²SCAN single point, with a search for lower states, in our DFT code, 6 runs (80 to 81 atoms): 37 to 109 s each on 8 vCPUs (AMD EPYC, Intel Xeon).", "r²SCAN single point of a reference in our DFT code (2 atoms): 8 s on 8 vCPUs (AMD EPYC)."]}